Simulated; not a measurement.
{"formula": "Ti3Mo3Ga2", "space_group": "R32", "property": "orbital make-up of the electronic states", "method": {"name": "r²SCAN, with Löwdin's projections of the states", "program": "our DFT code", "known_error": "In our tests on 61 crystals, our DFT code and VASP agreed within 0.05 eV on a centre and 1 point on a share nine times in ten, but another choice of orbitals often changes a share by 10 to 60% of itself, and typically moves a centre by 0.1 eV, or by 0.3 for an early metal's d and 0.7 for a metal's p."}, "notes": ["Our DFT code projects the states on free atoms' orbitals, made orthogonal by Löwdin's method, and our own script averages over energy, so counts and shares are approximate.", "A shell's centre is the mean energy of the middle 80% of its filled states, over all its element's atoms, and its marks are the means around their 10% and 90% points. Its count includes its share of the bonds, so a formally empty shell has one too.", "Energies are from the Fermi level, and states are counted down to −17 eV. A shell may have gaps between its marks, so its centre is a mean and needn't be a level. Weight in a distant band can pull a mark far out, and the centre too.", "Densities of states are of both spins, and are converged to about 5%, except beside narrow peaks and in dips. Those at the Fermi level are averaged over about 0.1 eV, so beside a steep edge they take in its tail.", "The rest of the states lies in shells that aren't named, such as most elements' outer s, or in no orbital, as between the atoms. Most metals' empty p shells aren't projected on, so their neighbours' counts and shares take in part of that weight."], "caution": "The crystal's structure or ground state is in some doubt; see the notes after the results.", "values": {"filled_shells": {"Ti 3d": {"electrons_per_atom": 2.8, "centre_eV": -1.66, "lower_mark_eV": -3.8, "upper_mark_eV": -0.2}, "Mo 4d": {"electrons_per_atom": 5.4, "centre_eV": -1.89, "lower_mark_eV": -4.0, "upper_mark_eV": -0.4}, "Ga 4s": {"electrons_per_atom": 1.1, "centre_eV": -7.16, "lower_mark_eV": -8.1, "upper_mark_eV": -4.2}, "Ga 4p": {"electrons_per_atom": 2.5, "centre_eV": -2.75, "lower_mark_eV": -4.4, "upper_mark_eV": -0.8}}, "states_at_the_fermi_level_per_eV_per_atom": 0.92, "mean_states_per_eV_per_atom_in_ranges_from_the_fermi_level": {"−1.5 to 0 eV": 0.96, "−0.3 to 0 eV": 1.15, "0 to 0.3 eV": 0.87, "0 to 1.5 eV": 0.63}, "shares_at_the_fermi_level_percent": {"Ti 3d": 43, "Mo 4d": 42, "Ga 4p": 8, "Ga 4s": 1, "the rest": 7}, "states_at_the_fermi_level_per_eV_per_atom_of_its_element": {"Ti 3d": 1.05, "Mo 4d": 1.04, "Ga 4s": 0.02, "Ga 4p": 0.28}}, "structure": {"cell": {"a": 7.067, "c": 8.584}, "sites": [["Ti", "9d", 0.7358, 0, 0], ["Mo", "9e", 0.2491, 0, 0.5], ["Ga", "6c", 0, 0, 0.2489]], "relaxed_in": "r²SCAN", "starting_structure": "a calculated one from the Open Quantum Materials Database"}, "ground_state": {"method": "r²SCAN", "program": "our DFT code", "energy_above_hull_meV_per_atom": 66, "magnetic_order": "ferromagnetic", "kind_of_order_is_decided_in_this_method": false}, "notes_on_the_results": {"notes": ["Within 1.5 eV of the Fermi level the density of states, per eV and atom and averaged over about 0.1 eV, is highest (1.23) at −0.15 eV. It stays above half of that from −0.78 to +0.58 eV. Within 1.5 eV of the Fermi level it is lowest (0.42) at +0.75 eV.", "The remaining notes are on the crystal's structure and ground state.", "The magnetic order is undecided, since the lowest states are too close to rank with confidence. DFT often gives a metal weak moments that the real one lacks, so this one's may not be real."]}, "run_times": {"this_property": ["Our DFT code, r²SCAN single point with density of states (8 atoms, 7×7×7 k-mesh, 13×13×13 k-mesh for the density of states, spin-polarised): 55 s on 16 vCPUs (AMD EPYC)."]}}